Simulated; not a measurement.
{"formula": "Ca3SnI8", "space_group": "R-3m", "property": "spin–orbit splittings at the band edges", "method": {"name": "r²SCAN with spin–orbit coupling", "program": "dft", "known_error": "In our tests on 11 semiconductors with no atom heavier than tellurium, r²SCAN's split-off energies were typically 5% under the measured ones (in Carrier and Wei, arXiv:cond-mat/0403409), while its gaps are usually too narrow, and its spin splittings have had only one test against measurement (Sakano et al., arXiv:1205.3005)."}, "notes": ["The bands, and so the gap, were made self-consistent with spin–orbit coupling, with no atom moved.", "The crystal has an inversion, which with time reversal keeps every level twofold, so no band's spins are split.", "Coordinates of k are in the reciprocal axes of the conventional cell.", "The remaining notes are on the crystal's structure and ground state.", "The gap of a halide in r²SCAN+rVV10 is typically 25 to 35% too narrow, by our tests.", "With spin–orbit coupling a gap in r²SCAN+rVV10 is usually too narrow, so it needn't be nearer the real one than the gap without."], "structure": {"cell": {"a": 4.47, "c": 83.996}, "sites": [["Ca", "3a", 0, 0, 0], ["Ca", "6c", 0, 0, 0.083], ["Sn", "3b", 0, 0, 0.5], ["I", "6c", 0, 0, 0.1889], ["I", "6c", 0, 0, 0.2714], ["I", "6c", 0, 0, 0.3544], ["I", "6c", 0, 0, 0.4374]], "relaxed_in": "r²SCAN+rVV10", "starting_structure": "a calculated one, made by putting other elements into a structure from the Materials Project or the Crystallography Open Database and relaxing it with the learned potential PET-OMat"}, "values": {"r²SCAN_gap_without_the_coupling_eV": 2.36, "r²SCAN_gap_with_the_coupling_eV": 2.18, "valence_top_at": "near k = (0.08, 0.08, 1.25)", "conduction_bottom_at": "zone-boundary point k = (0, 0, 1.5)", "valence_spin_splitting_meV": 0, "valence_spin_splitting_coefficient_α_eV_Å": 0, "conduction_spin_splitting_meV": 0, "conduction_spin_splitting_coefficient_α_eV_Å": 0}, "ground_state": {"method": "r²SCAN+rVV10", "program": "dft", "energy_above_hull_meV_per_atom": 1, "magnetic_order": "none"}, "notes_on_the_results": {"notes": ["Without the coupling, the conduction edge at the zone-boundary point k = (0, 0, 1.5) has three levels within 712 meV. With it, the second pair of levels there lies 695 meV higher than the first, and the third 1.05 eV higher. The closest fit to one threefold level has a split-off energy of 595 meV. That doesn't count as a value, since levels so far apart may be unrelated, and fit by chance.", "Without the coupling, the valence edge isn't a threefold level that lies clear of the other bands, so it gets no split-off energy."]}, "run_times": {"this_property": ["r²SCAN single point, 2 runs (12 atoms): 5 s (25 k-points) and 9 s (100 k-points) on 4 vCPUs (AMD EPYC).", "r²SCAN single point with band energies, 3 runs (12 atoms, 25 k-points): from 10 s (bands at 14 k-points) to 16 s (bands at 30 k-points) on 4 vCPUs (AMD EPYC), summing to 36 s.", "r²SCAN+SOC single point with band energies (12 atoms, 25 k-points, with a search for the band edges over many further k-points): 32 s on 16 vCPUs (AMD EPYC).", "Together these used 12 vCPU-minutes."]}}